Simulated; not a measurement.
{"material": "amorphous SiO₂/largely crystalline HfO₂ with an oxide layer of 75% Ac and 25% Pm", "family": "dipole layers between amorphous silica and largely crystalline hafnia", "design": {"dopant": "Ac", "codopant": "Pm", "share": 25}, "added_cations_1e14_per_cm2": {"Ac": 5.44, "Pm": 1.81}, "method": "Learned potentials made this structure. NEP89 quenched the two films, and PET-MAD relaxed them, and then, with every mass set to 25 u, melted the middle of the stack at 5000 K, held it at 3200 K for 4.5 ps, cooled it to 1400 K in 9 ps and then to 100 K, and relaxed it. r²SCAN in our DFT code at 500 eV (PAW, Γ point, dipole correction) then relaxed it for up to 12 steps, towards 0.12 eV/Å. Atoms tagged 0 stayed where the potentials put them, and those tagged 2 moved as one body. The undoped stacks' and crystalline oxides' values were calculated beforehand in our DFT code, with the same PAW files. A threshold shift is the vacuum step of a blank, which is the same stack with a layer of HfO₂, less this stack's. The learned potential is poor for open 4f shells, so it melted La in place of Pm, and only the DFT relaxation tells the two apart. There Pm is trivalent, with its 4f electrons held in the core, so their levels are left out of the gap.", "check_against_measurements": "This method missed its check: for six elements, differences between mean shifts were 0.32 V off, where 0.25 was allowed and predicting no change gives 0.44. That supports a large change's direction, and not its size. The other quantities are unchecked. No measured shift was compared for Ac. No measured shift was compared for Pm.", "limits": "There is no silicon channel, gate metal or fixed charge, and the layer was put at the interface by hand. The potentials have no explicit long-range electrostatics. PET-MAD's energies favour large dipoles more than r²SCAN's do, so it probably exaggerates differences between layers. The slab's free faces can set its gap. The melt's height is fixed by an assumed volume for each oxide, which the added thickness mostly repeats.", "note": "This is one small glass. Its step scatters from glass to glass by 0.6 to 1.2 V, depending on the layer, so only the mean of many is a prediction. A state's shares are as our DFT code divides it among the atoms, and another division would give other shares.", "caution": "Some of these results are doubtful; see the notes after them.", "zero_of_the_shifts": "The blank only adds HfO₂ to HfO₂, which should shift nothing, yet its vacuum step lies 0.26 ± 0.05 V from that of the stack with no layer, for an unknown cause. So the zero of these shifts is unsure by about that much, and those from the blank were mostly more negative than the measured ones.", "threshold_shift_of_all_cells_V": {"mean": -0.536, "standard_error": 0.059, "cells": 127, "mean_from_the_stack_with_no_layer": -0.267}, "r2SCAN": {"vacuum_step_hafnia_less_silica_eV": -1.178, "slab_gap_eV": 4.21, "highest_filled_state_shares": {"O": 0.95, "Si": 0.0, "Hf": 0.04, "Pm": 0.0, "Ac": 0.01}, "lowest_empty_state_shares": {"O": 0.58, "Si": 0.04, "Hf": 0.16, "Pm": 0.04, "Ac": 0.19}, "threshold_shift_V": -0.647, "largest_force_left_eV_per_angstrom": 0.745, "dopants": {"Ac": {"effective_coordination_number": 6.28, "oxygen_bond_angstrom": 2.575, "share_of_its_oxygens_on_Si": 0.48, "share_of_its_oxygens_on_Hf": 0.55}, "Pm": {"effective_coordination_number": 4.95, "oxygen_bond_angstrom": 2.373, "share_of_its_oxygens_on_Si": 0.55, "share_of_its_oxygens_on_Hf": 0.55}}, "Si_O_Si_bridges": 42, "oxygens_on_one_Si": 12, "O_O_bonds": 0}, "structure_from_the_learned_potentials": {"cell_angstrom": [10.5, 10.5, 30.0], "elements": "O Si O O O O O O Si Si O O O Si O O O Si O O Si O O O Si Si O Si Si Si Si O O O O O O Si Si O Si O Si O O O O O Si Si O O O Si O O O Si O O Si O Si O O Si Si O O O O O Hf O O O Hf O O O O O O O O O Hf O Hf O O O O O O O Hf O O O O O Hf O Hf O O O Hf O Hf Hf Hf O O O Hf O Hf Hf O O O Hf Hf O Hf O Hf O O Hf O O O Hf O Hf Hf Hf O Hf O O O Pm Ac O O Ac Ac O O O Ac O O Pm Ac O Ac O O O", "tags": "11000011000111110101000110110001100010001001010111000100100101010110100021211122221122221212212211122111121222221212111121122122212211111212211111111111111111111111", "positions_angstrom": [[0.067, 4.143, 12.23], [0.783, 1.128, 9.431], [7.84, 9.416, 5.832], [8.157, 5.403, 7.621], [1.144, 0.239, 6.079], [3.814, 4.537, 5.819], [5.087, 5.722, 10.219], [6.626, 0.923, 9.935], [5.002, 1.686, 6.354], [2.759, 5.348, 6.782], [5.724, 2.92, 5.608], [4.644, 3.492, 12.787], [4.251, 10.152, 9.632], [4.027, 2.68, 11.56], [6.331, 8.962, 10.676], [6.069, 5.445, 14.499], [7.448, 3.324, 9.13], [9.51, 5.25, 11.688], [1.737, 1.59, 8.201], [3.731, 1.076, 11.792], [8.158, 5.497, 5.994], [0.932, 2.723, 5.881], [3.029, 6.828, 6.2], [9.155, 4.978, 10.113], [9.951, 8.265, 11.912], [9.995, 9.21, 8.884], [9.996, 8.63, 10.358], [1.026, 2.882, 11.814], [6.322, 9.556, 6.398], [4.019, 7.942, 6.816], [8.679, 4.283, 8.672], [3.011, 5.765, 14.509], [10.269, 6.671, 11.947], [1.177, 5.092, 6.681], [6.14, 9.698, 8.016], [0.122, 8.522, 5.836], [3.158, 9.066, 11.913], [4.744, 5.787, 8.678], [5.435, 4.437, 6.063], [9.903, 0.354, 8.934], [6.747, 8.674, 12.199], [5.652, 0.36, 5.738], [0.051, 3.935, 6.458], [3.388, 6.25, 16.981], [9.838, 3.474, 7.853], [4.953, 2.881, 10.239], [8.956, 8.503, 7.872], [1.731, 0.153, 10.35], [3.224, 10.261, 10.853], [6.149, 2.342, 9.272], [4.578, 7.365, 8.252], [5.369, 8.294, 5.984], [9.338, 4.465, 5.505], [7.222, 6.229, 13.686], [8.583, 6.984, 5.594], [2.973, 9.179, 6.725], [0.344, 2.31, 10.442], [1.333, 9.26, 6.682], [5.412, 1.902, 7.899], [1.317, 4.704, 16.42], [9.041, 8.372, 6.25], [1.181, 7.268, 15.86], [1.845, 1.586, 6.581], [6.281, 7.136, 12.624], [5.596, 4.886, 7.625], [2.194, 5.973, 15.866], [5.865, 10.038, 9.547], [3.397, 1.702, 6.171], [0.826, 10.488, 15.702], [3.217, 5.222, 8.364], [0.969, 8.95, 8.239], [6.674, 5.241, 5.364], [6.531, 7.71, 24.21], [9.487, 4.33, 18.816], [10.487, 5.972, 24.583], [6.651, 7.458, 18.658], [5.109, 0.8, 17.127], [6.553, 9.464, 20.59], [2.429, 9.468, 24.63], [5.234, 9.459, 24.579], [2.748, 4.212, 22.806], [0.028, 4.223, 22.62], [4.079, 9.484, 20.999], [1.172, 2.48, 19.76], [2.43, 5.962, 24.624], [8.003, 0.713, 22.819], [6.529, 0.711, 24.206], [7.675, 9.464, 24.636], [0.078, 4.076, 20.486], [0.034, 0.714, 22.623], [6.406, 9.63, 13.43], [10.48, 2.475, 24.574], [2.753, 0.713, 22.815], [1.343, 5.717, 20.149], [5.284, 7.704, 22.621], [8.006, 7.717, 22.825], [2.744, 9.44, 19.413], [9.438, 2.416, 21.049], [4.504, 2.464, 20.937], [5.277, 4.209, 22.613], [2.423, 2.467, 24.625], [4.241, 4.529, 18.762], [5.338, 0.636, 20.484], [9.422, 9.456, 20.802], [3.005, 6.108, 19.084], [0.036, 7.729, 22.63], [4.036, 6.036, 20.888], [8.0, 4.219, 22.813], [3.868, 5.962, 23.096], [7.671, 2.464, 24.625], [9.118, 5.967, 23.109], [1.28, 4.216, 24.203], [0.764, 8.938, 16.941], [5.283, 0.706, 22.618], [1.371, 9.501, 20.798], [5.233, 5.955, 24.575], [5.539, 7.746, 20.5], [3.76, 2.182, 16.478], [0.132, 7.647, 20.443], [7.949, 5.829, 19.277], [5.228, 2.462, 24.572], [3.961, 9.736, 16.32], [4.106, 7.869, 18.985], [1.286, 7.717, 24.213], [1.28, 0.716, 24.208], [7.47, 5.091, 17.344], [3.869, 9.463, 23.102], [7.676, 5.96, 24.634], [9.113, 2.468, 23.1], [4.06, 0.431, 18.866], [10.485, 9.475, 24.594], [3.864, 2.463, 23.095], [8.034, 7.155, 14.751], [6.491, 2.391, 16.694], [9.343, 1.225, 18.703], [7.997, 2.724, 18.095], [6.575, 6.006, 20.754], [6.526, 4.212, 24.201], [0.065, 0.782, 20.408], [9.122, 9.468, 23.114], [2.754, 7.715, 22.818], [5.316, 4.277, 20.481], [9.369, 5.924, 20.991], [7.021, 3.788, 19.58], [9.379, 8.85, 16.705], [5.054, 4.106, 16.247], [8.512, 9.7, 14.679], [9.374, 7.325, 18.915], [6.652, 9.912, 16.553], [4.084, 5.749, 12.315], [1.154, 2.168, 17.197], [1.212, 10.434, 18.388], [8.228, 5.303, 12.751], [0.199, 9.135, 13.032], [5.348, 7.885, 16.49], [1.171, 1.846, 13.028], [1.563, 7.845, 18.704], [9.434, 5.268, 16.239], [8.057, 9.556, 18.7], [6.53, 1.129, 18.889], [2.238, 10.377, 13.772], [9.369, 3.013, 16.525], [8.383, 8.55, 12.313], [2.539, 3.431, 11.354]]}, "structure_after_r2SCAN": {"cell_angstrom": [10.5, 10.5, 30.0], "elements": "O Si O O O O O O Si Si O O O Si O O O Si O O Si O O O Si Si O Si Si Si Si O O O O O O Si Si O Si O Si O O O O O Si Si O O O Si O O O Si O O Si O Si O O Si Si O O O O O Hf O O O Hf O O O O O O O O O Hf O Hf O O O O O O O Hf O O O O O Hf O Hf O O O Hf O Hf Hf Hf O O O Hf O Hf Hf O O O Hf Hf O Hf O Hf O O Hf O O O Hf O Hf Hf Hf O Hf O O O Pm Ac O O Ac Ac O O O Ac O O Pm Ac O Ac O O O", "tags": "11000011000111110101000110110001100010001001010111000100100101010110100021211122221122221212212211122111121222221212111121122122212211111212211111111111111111111111", "positions_angstrom": [[0.069, 4.242, 12.158], [0.78, 1.133, 9.441], [7.84, 9.416, 5.832], [8.157, 5.403, 7.621], [1.144, 0.239, 6.079], [3.814, 4.537, 5.819], [5.157, 5.654, 10.179], [6.622, 0.949, 9.933], [5.002, 1.686, 6.354], [2.759, 5.348, 6.782], [5.724, 2.92, 5.608], [4.523, 3.461, 12.867], [4.21, 10.253, 9.539], [3.981, 2.699, 11.575], [6.23, 9.0, 10.62], [5.618, 5.706, 13.974], [7.448, 3.324, 9.13], [9.368, 5.198, 11.645], [1.737, 1.59, 8.201], [3.698, 1.073, 11.756], [8.158, 5.497, 5.994], [0.932, 2.723, 5.881], [3.029, 6.828, 6.2], [9.178, 5.012, 10.044], [9.837, 8.332, 11.897], [9.995, 9.21, 8.884], [9.997, 8.518, 10.305], [1.009, 2.943, 11.811], [6.322, 9.556, 6.398], [4.019, 7.942, 6.816], [8.679, 4.283, 8.672], [2.548, 5.458, 13.906], [9.813, 6.705, 12.064], [1.177, 5.092, 6.681], [6.14, 9.698, 8.016], [0.122, 8.522, 5.836], [3.237, 8.973, 11.768], [4.744, 5.787, 8.678], [5.435, 4.437, 6.063], [9.903, 0.354, 8.934], [6.75, 8.628, 12.093], [5.652, 0.36, 5.738], [0.051, 3.935, 6.458], [3.379, 6.315, 16.157], [9.838, 3.474, 7.853], [4.963, 2.894, 10.287], [8.956, 8.503, 7.872], [1.71, 0.136, 10.346], [3.22, 10.252, 10.801], [6.133, 2.368, 9.285], [4.578, 7.365, 8.252], [5.369, 8.294, 5.984], [9.338, 4.465, 5.505], [7.073, 6.036, 13.308], [8.583, 6.984, 5.594], [2.973, 9.179, 6.725], [0.335, 2.317, 10.446], [1.333, 9.26, 6.682], [5.412, 1.902, 7.899], [1.212, 4.782, 16.132], [9.041, 8.372, 6.25], [0.947, 7.25, 15.279], [1.845, 1.586, 6.581], [6.554, 7.032, 12.12], [5.596, 4.886, 7.625], [1.988, 5.981, 15.32], [5.824, 10.094, 9.518], [3.397, 1.702, 6.171], [0.459, 10.447, 15.316], [3.217, 5.222, 8.364], [0.969, 8.95, 8.239], [6.674, 5.241, 5.364], [6.443, 7.765, 23.448], [9.474, 4.362, 18.032], [10.399, 6.026, 23.821], [6.645, 7.526, 17.96], [4.875, 0.869, 16.41], [6.371, 9.562, 19.844], [2.341, 9.523, 23.868], [5.146, 9.514, 23.818], [2.659, 4.267, 22.044], [-0.06, 4.278, 21.858], [3.932, 9.538, 20.241], [1.09, 2.496, 19.078], [2.341, 6.017, 23.862], [7.915, 0.768, 22.057], [6.441, 0.766, 23.444], [7.587, 9.519, 23.874], [0.0, 4.113, 19.709], [-0.054, 0.769, 21.861], [6.198, 9.316, 13.4], [10.391, 2.53, 23.812], [2.665, 0.768, 22.053], [1.27, 5.762, 19.434], [5.196, 7.759, 21.86], [7.918, 7.772, 22.064], [2.612, 9.45, 18.65], [9.349, 2.478, 20.311], [4.348, 2.544, 20.214], [5.189, 4.264, 21.852], [2.335, 2.522, 23.863], [4.098, 4.525, 18.009], [5.128, 0.719, 19.728], [9.323, 9.536, 20.094], [2.925, 6.134, 18.282], [-0.052, 7.784, 21.868], [3.937, 6.077, 20.127], [7.912, 4.274, 22.051], [3.779, 6.016, 22.335], [7.582, 2.519, 23.863], [9.03, 6.022, 22.348], [1.192, 4.271, 23.441], [0.268, 8.762, 16.433], [5.194, 0.761, 21.857], [1.322, 9.4, 20.127], [5.144, 6.01, 23.813], [5.43, 7.793, 19.734], [3.343, 1.948, 15.517], [0.114, 7.679, 19.697], [7.878, 5.89, 18.552], [5.14, 2.517, 23.81], [3.923, 9.702, 15.6], [4.02, 7.897, 18.246], [1.197, 7.772, 23.451], [1.192, 0.771, 23.446], [7.455, 5.027, 16.726], [3.781, 9.518, 22.34], [7.587, 6.015, 23.872], [9.025, 2.523, 22.338], [3.808, 0.535, 18.134], [10.397, 9.53, 23.832], [3.776, 2.518, 22.334], [7.918, 6.736, 14.444], [6.039, 2.6, 15.96], [9.139, 1.389, 17.955], [7.659, 2.872, 17.282], [6.469, 6.068, 20.008], [6.437, 4.266, 23.44], [-0.061, 0.82, 19.673], [9.034, 9.522, 22.352], [2.666, 7.77, 22.056], [5.192, 4.342, 19.712], [9.27, 6.012, 20.198], [6.962, 3.887, 18.93], [8.923, 8.884, 15.849], [4.394, 3.963, 15.136], [8.57, 10.577, 14.268], [9.436, 7.517, 18.053], [6.558, 10.249, 15.956], [3.859, 6.11, 12.012], [0.804, 2.167, 16.575], [0.847, 10.368, 17.857], [8.014, 4.886, 12.546], [0.24, 9.172, 12.882], [5.629, 7.918, 15.6], [1.09, 1.952, 13.055], [1.509, 7.83, 17.966], [9.358, 5.165, 15.579], [7.9, 9.718, 18.047], [6.305, 1.308, 18.185], [2.337, 10.409, 13.765], [9.029, 2.895, 15.647], [8.341, 8.986, 12.196], [2.521, 3.452, 11.305]]}, "notes_on_the_results": {"known_limit": "Where our DFT code holds a lanthanide's 4f shell in the core, it uses pslibrary's PAW files with an added f projector. That projector was set by agreement with VASP, so a repeat in VASP isn't wholly independent. "}, "run_times": ["melt and quench of 2 cells with the learned potential PET-MAD, 64 runs (164 atoms): 2,032 to 6,404 s each on 4 vCPUs (AMD EPYC, Intel Xeon).", "r²SCAN relaxation in our DFT code, 127 runs (164 atoms): 385 to 2,608 s each on 16 vCPUs (AMD EPYC, Intel Xeon).", "HSE06 single point in our DFT code, 4 runs (164 atoms): 927 to 1,540 s each on 16 vCPUs (AMD EPYC)."]}